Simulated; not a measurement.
{"formula": "Rb2PuI4Cl2", "space_group": "C2/m", "property": "Bader charges", "method": {"name": "r²SCAN+U (U = 1 eV on Pu), with Bader's analysis of the density", "program": "our DFT code", "known_error": "In our tests on over 100 crystals, our DFT code's and VASP's mean charges of an element differed by 0.01 e in the median, and by about 0.3 e at most, in perchlorates, where our DFT code's match a calculation with all the electrons."}, "notes": ["A Bader charge is not an oxidation state: in a salt it's usually smaller, and in an alloy it also counts how the atoms share the space.", "Our own script averages the atoms' charges, and gives any maximum of the density on a bond between two like atoms of a non-metal or metalloid to those atoms.", "The values leave out spin–orbit coupling.", "The remaining notes are on the crystal's structure and ground state.", "r²SCAN+U can choose the wrong magnetic order, or give one to a crystal that really has none."], "caution": "The crystal's structure or ground state is in some doubt; see the notes after the results.", "values": {"mean_charges_e": {"Rb": 0.87, "Pu": 2.01, "I": -0.6, "Cl": -0.69}, "mean_basin_volumes_Å3": {"Rb": 31.9, "Pu": 19.9, "I": 52.7, "Cl": 35.7}}, "structure": {"cell": {"a": 13.287, "b": 8.257, "c": 6.798, "beta": 100.33}, "sites": [["Rb", "4i", 0.3389, 0, 0.7081], ["Pu", "2a", 0, 0, 0], ["I", "8j", 0.1025, 0.2561, 0.7897], ["Cl", "4i", 0.1513, 0, 0.2984]], "relaxed_in": "r²SCAN+U (U = 1 eV on Pu)", "starting_structure": "a calculated one from the Alexandria database"}, "ground_state": {"method": "r²SCAN+U", "program": "our DFT code", "energy_above_hull_meV_per_atom": 69, "magnetic_order": "antiferromagnetic"}, "notes_on_the_results": {"notes": ["The remaining notes are on the crystal's structure and ground state.", "The ground state's moments on plutonium are the spins alone, without the orbital moments that spin–orbit coupling brings. The real moments on plutonium, and their order, may be quite different, or they may vanish."]}, "run_times": {"this_property": ["Our DFT code, r²SCAN+U single point with Bader charges (18 atoms, 72 k-points, spin-polarised): 2.0 min on 16 vCPUs (Intel Xeon)."]}}